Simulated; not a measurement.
{"formula": "Na3Au(S2O3)2·2H2O", "space_group": "P2_1/c", "property": "effective masses", "method": {"name": "r²SCAN without spin–orbit coupling or phonons, as the bare bands' conductivity masses, averaged over each edge's carriers at 300 K", "program": "The DFT code and BoltzTraP2 26.3.1"}, "notes": ["A carrier's mass is the harmonic mean over directions.", "The distance to the next band is the least at one k-point, among the states within 0.1 eV of the edge.", "A density-of-states mass gives the effective density of states at 300 K, and can lie under the conductivity mass where a band isn't parabolic.", "Spin–orbit coupling on its heavy atoms can change the masses markedly.", "Values are capped at 50 mₑ. A heavier mass is only rough, and the interpolation's noise can make it far too light.", "Coordinates of k are in the reciprocal axes of the conventional cell.", "The remaining notes are on the crystal's structure and ground state.", "In our tests on compounds of Rh, Ir, Pd, Pt or Au with oxygen or a halogen, the gap in r²SCAN was typically 30 to 50% narrower than HSE06's, which may itself be too wide.", "With spin–orbit coupling a gap in r²SCAN is usually too narrow, so it needn't be nearer the real one than the gap without."], "caution": "Some of these results are doubtful; see the notes after them.", "structure": {"cell": {"a": 5.43, "b": 11.355, "c": 18.143, "beta": 97.93}, "sites": [["Na", "4e", 0.1495, 0.1748, 0.2829], ["Na", "4e", 0.1832, 0.5891, 0.8752], ["Na", "4e", 0.2567, 0.6045, 0.0886], ["Au", "4e", 0.3512, 0.066, 0.9281], ["H", "4e", 0.0229, 0.1923, 0.1277], ["H", "4e", 0.123, 0.6724, 0.6297], ["H", "4e", 0.2211, 0.6691, 0.341], ["H", "4e", 0.3168, 0.7038, 0.6975], ["S", "4e", 0.1457, 0.1732, 0.0067], ["S", "4e", 0.2797, 0.1569, 0.4992], ["S", "4e", 0.3766, 0.0345, 0.741], ["S", "4e", 0.4691, 0.0393, 0.158], ["O", "4e", 0.0748, 0.7202, 0.3349], ["O", "4e", 0.1159, -0.0003, 0.7213], ["O", "4e", 0.1557, 0.0915, 0.5533], ["O", "4e", 0.1785, 0.7362, 0.6633], ["O", "4e", 0.2017, 0.1152, 0.4225], ["O", "4e", 0.4056, 0.163, 0.7462], ["O", "4e", 0.4485, 0.6539, 0.983], ["O", "4e", 0.4677, 0.0177, 0.3113]], "relaxed_in": "r²SCAN", "starting_structure": "a calculated one from the Materials Project"}, "values": {"electron_mass_mₑ": 7.7, "electron_masses_by_direction_mₑ": {"along b": 5.0, "along c": 6.9, "normal to the bc plane": 22}, "electron_density_of_states_mass_mₑ": 6.3, "effective_density_of_conduction_states_at_300_K_per_cm3": 4e+20, "conduction_bottom_at": "Γ", "distance_to_the_next_conduction_band_eV": 0.0, "hole_mass_mₑ": "over 50", "hole_masses_by_direction_mₑ": {"along a": 43, "along b": "over 50", "normal to the ab plane": "over 50"}, "hole_density_of_states_mass_mₑ": 17, "effective_density_of_valence_states_at_300_K_per_cm3": 1.8e+21, "valence_top_at": "zone-boundary point k = (0, 0.5, 0)", "distance_to_the_next_valence_band_eV": 0.0}, "ground_state": {"method": "r²SCAN", "program": "dft", "energy_above_hull_meV_per_atom": 49, "magnetic_order": "none"}, "notes_on_the_results": {"notes": ["The valence band comes within 0.02 eV of its top at Γ too.", "Holes, whose edge lies at the zone-boundary point k = (0, 0.5, 0): 42.8 mₑ along a, 240 along b and 960 normal to the ab plane, with a harmonic mean of 100. Their band comes within 0.02 eV of that edge at Γ, where the gap counts as direct. Their density-of-states mass, with all bands and valleys, is 17.0 mₑ. Two bands meet at the edge, to within 5 meV.", "The remaining notes are on the crystal's structure and ground state.", "The ground state's band edges weren't searched for again with spin–orbit coupling, so its gap with that may be too wide."], "on_the_method": {"known_error": "We have no test on bands as narrow as its electrons' and holes', whose masses depend strongly on the functional, and whose real carriers often hop as small polarons."}}, "run_times": {"this_property": ["r²SCAN single point with band energies, 7 runs (80 atoms, 8 k-points): from 12 s (bands at 2 k-points) to 6.0 min (bands at 320 k-points) on 16 vCPUs (AMD EPYC), summing to 14 min.", "BoltzTraP2, band interpolation and Boltzmann transport (80 atoms, 10 bands, 205 irreducible k-points): 8 s on 4 vCPUs (AMD EPYC).", "Together these used 3.6 vCPU-hours."]}}